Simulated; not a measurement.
{"formula": "ZrRh2", "space_group": "C2/m", "property": "electric field gradients and quadrupole couplings", "method": {"name": "r²SCAN", "program": "dft", "known_error": "In our tests on 74 crystals, 83 quadrupole couplings of various elements lay typically 10% from the measured ones, and within 25% four times in five, though small ones can be far off."}, "notes": ["The gradients are for atoms at rest. Vzz is the tensor's principal value of largest size. A coupling is the size of eQVzz/h, for the isotope's tabulated quadrupole moment Q (Stone, IAEA, INDC(NDS)-0833, 2021). A site's number counts its element's sites in the structure's order."], "caution": "Some of these results are doubtful; see the notes after them.", "values": {"sites": {"Zr": {"Vzz_1e21_V_per_m2": 2.24, "asymmetry": 0.28, "Vzz_axis": "at 46° to its shortest bond (to Rh)", "isotope": "91Zr", "quadrupole_coupling_size_MHz": 9.51, "highest_NQR_line_MHz": 2.81}, "Rh1": {"Vzz_1e21_V_per_m2": -8.25, "asymmetry": 0.57}, "Rh2": {"Vzz_1e21_V_per_m2": -9.43, "asymmetry": 0.52}, "Rh3": {"Vzz_1e21_V_per_m2": 7.54, "asymmetry": 0.35}}}, "structure": {"cell": {"a": 8.797, "b": 4.066, "c": 5.536, "beta": 103.5}, "sites": [["Zr", "4i", 0.3581, 0, 0.199], ["Rh", "2a", 0, 0, 0], ["Rh", "2c", 0, 0, 0.5], ["Rh", "4i", 0.3223, 0, 0.6799]], "relaxed_in": "r²SCAN", "starting_structure": "a calculated one from the Alexandria database"}, "ground_state": {"method": "r²SCAN", "program": "dft", "energy_above_hull_meV_per_atom": 49, "magnetic_order": "none"}, "notes_on_the_results": {"notes": ["At Rh1, Rh2 and Rh3, a coarser mesh of k-points may change the gradient by up to a quarter, or by 0.04 × 10²¹ V/m² where it is small.", "The remaining notes are on the crystal's structure and ground state.", "Another structure of this formula, one from OQMD in space group Pnma, lies 27 meV per atom below the crystal."]}, "run_times": {"this_property": ["r²SCAN single point with electric field gradients, 2 runs (6 atoms): 27 s (2,028 k-points) and 50 s (4,160 k-points) on 16 vCPUs (Intel Xeon)."]}}